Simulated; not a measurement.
{"material": "amorphous In₆₄Zn₂₃W₁₃ oxide", "nominal_atomic_percent": {"In": 24.81, "O": 61.24, "W": 5.04, "Zn": 8.91}, "how_its_cells_were_made": "The learned potential PET-MAD-S 1.6 cooled 6 melts of about 100 atoms (starting temperature 2900 to 3600 K) at 65 to 78 K/ps, with its pressure corrected to DFT's, to 45% of their starting temperature, and then to 300 K in a few ps. VASP, in r²SCAN+rVV10 without spin, then relaxed each glass's atoms and volume at 0 K. Springs kept the hot anions from pairing. So fast a quench leaves more disorder than a real glass has, and the composition may really crystallise or unmix.", "cell": "Number 1 of 6. One cell's values scatter about the glass's.", "atoms_in_the_cell": {"In": 24, "O": 60, "W": 5, "Zn": 9}, "structure": {"method": "A learned potential's quench, last relaxed in r²SCAN+rVV10 by our DFT code.", "cubic_cell_side_angstrom": 10.964, "positions_angstrom": {"In": [[5.6, 7.19, 4.42], [2.48, 10.12, 8.93], [2.96, 6.12, 3.06], [0.75, 1.75, 8.78], [0.35, 8.16, 3.06], [6.49, 2.72, 10.43], [10.55, 10.5, 6.14], [3.28, 9.56, 3.53], [6.12, 0.05, 1.32], [0.22, 5.57, 8.09], [7.66, 3.22, 2.78], [8.96, 5.48, 5.12], [5.29, 4.23, 5.26], [3.41, 1.33, 0.03], [2.34, 1.41, 5.86], [7.36, 1.76, 5.97], [10.85, 5.09, 2.65], [8.35, 8.45, 0.88], [5.46, 9.78, 6.74], [8.4, 5.35, 10.69], [10.46, 2.88, 5.35], [10.41, 8.72, 8.82], [2.51, 8.37, 6.25], [0.9, 4.07, 10.79]], "O": [[8.58, 3.45, 6.24], [9.12, 0.93, 4.87], [10.63, 3.61, 8.97], [5.88, 5.51, 7.02], [6.74, 7.29, 9.13], [9.97, 6.66, 3.74], [6.55, 10.13, 8.53], [10.24, 5.2, 0.62], [9.1, 9.88, 7.52], [2.4, 3.45, 6.97], [1.33, 6.52, 1.82], [2.07, 6.54, 7.26], [0.92, 3.36, 1.77], [6.74, 8.06, 6.31], [6.37, 2.75, 4.3], [0.91, 9.39, 7.41], [1.07, 2.13, 4.22], [2.37, 2.9, 9.84], [2.03, 7.79, 4.27], [8.84, 9.45, 10.06], [4.57, 7.41, 2.57], [9.43, 3.85, 3.68], [7.72, 1.07, 2.61], [8.73, 6.23, 7.1], [7.59, 3.75, 0.89], [5.08, 2.93, 6.91], [2.33, 10.41, 5.24], [10.39, 8.46, 1.17], [5.92, 0.4, 5.61], [10.25, 0.26, 1.88], [4.46, 8.72, 5.17], [3.54, 4.11, 2.32], [4.1, 4.73, 8.8], [1.61, 4.66, 3.95], [1.44, 0.46, 10.36], [8.13, 9.46, 2.8], [10.38, 9.78, 4.2], [2.69, 1.43, 2.02], [7.8, 1.52, 7.98], [3.87, 8.96, 7.87], [6.36, 9.13, 0.57], [1.94, 9.38, 1.92], [6.91, 5.59, 4.43], [3.94, 10.27, 10.55], [1.24, 8.73, 10.09], [10.92, 4.85, 6.14], [7.4, 6.64, 0.96], [3.62, 2.49, 4.48], [7.49, 4.21, 9.23], [7.45, 0.75, 10.58], [4.81, 2.03, 9.35], [5.26, 1.89, 0.97], [0.26, 1.43, 6.73], [2.79, 1.09, 7.92], [9.89, 0.78, 9.27], [4.15, 7.47, 10.48], [1.51, 5.78, 9.83], [3.99, 5.75, 4.93], [4.87, 10.7, 2.92], [9.97, 6.77, 9.37]], "W": [[3.8, 3.11, 8.2], [2.35, 2.9, 2.96], [7.04, 6.73, 7.5], [8.23, 0.02, 9.07], [9.12, 10.89, 3.18]], "Zn": [[2.95, 8.64, 0.47], [0.41, 7.01, 0.08], [5.56, 7.24, 0.89], [3.17, 6.47, 9.09], [5.07, 1.22, 4.04], [8.82, 3.3, 8.18], [0.56, 10.18, 0.65], [2.03, 5.14, 5.81], [5.39, 9.05, 9.76]]}}, "density": {"method": "The volume that VASP's r²SCAN+rVV10 gave after the learned potential's quench.", "known_error": "It was 4% from the measured density (root mean square) in 45 oxide glasses and dense films.", "g_per_cm3": 6.58}, "thermal_conductivity": {"method": "Calculated by the harmonic theory of Allen and Feldman, in r²SCAN+rVV10 without spin, by our plane-wave PAW DFT code. That relaxed the cell's atoms again at its volume, to 0.003 eV/Å, and found its force constants by perturbation theory, at 500 eV and Γ. They were interpolated to 4×4×4 wavevectors, with the long-ranged forces of the Born charges. A mode's diffusivity sums its couplings to the others by the heat flux, and we gave that sum's delta function a Gaussian's standard deviation of 1 meV, which is four spacings of the lower half of the modes. The modes have Bose–Einstein statistics, and the structure is frozen at every temperature. Anharmonicity, the long free paths of sound waves, any electrons' heat and a film's interfaces are left out.", "known_error": "It usually reads low, and it failed its check on films. For about 55 bulk oxide glasses at room temperature, it gave a median 0.8 of the measured value, and 0.65 to 1.1 for eight in ten. About a quarter of those were measured as diffusivities, which we multiplied by our own heat capacities. For 19 oxide and nitride films the median was 0.8 too, but that range was 0.5 to 1.6, and it predicted the changes between one laboratory's films no better than assuming none. In–Zn and In–Ga–Zn oxides read 0.45 to 0.75, and no oxide of Hf or Zr could be checked. Other temperatures are nearly unchecked, and the cold values can be much lower still, as Si₃N₄'s was at 100 K.", "at_300_k_w_per_m_k": 0.685, "along_x_y_and_z_at_300_k_w_per_m_k": [0.666, 0.66, 0.728], "by_temperature_w_per_m_k": {"100 K": 0.384, "150 K": 0.505, "200 K": 0.589, "250 K": 0.646, "300 K": 0.685, "400 K": 0.732, "500 K": 0.757, "600 K": 0.772}}, "dielectric_response": {"method": "Perturbation theory in r²SCAN+rVV10 by our DFT code, on a shifted 2×2×2 mesh, with the ions' part from the harmonic modes at Γ. One soft mode can dominate that part in a cell.", "known_error": "These weren't themselves checked against measurements. In 356 oxide cells both constants were a median 2% above those of a method in VASP, whose static constant erred by about 25% against measured oxides. That one was 1.6 to 1.8 times too high for five of nine films with much La or Zr, and only 0.4 to 0.6 of the four highest measured constants, those of Nb₂O₅, SrTa₂O₆, LaLuO₃ and a bismuth borate.", "electronic_dielectric_constant": 4.27, "static_dielectric_constant": 16.6, "mean_born_charges_e": {"In": 3.28, "O": -2.13, "W": 5.75, "Zn": 2.26}}, "run_times": ["r²SCAN+rVV10 relaxation, perturbation theory with a field and Allen–Feldman sums in our DFT code (98 atoms): 652 s on 16 vCPUs (AMD EPYC)."]}